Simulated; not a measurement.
{"formula": "FrAgGeO3", "space_group": "C2/m", "property": "relaxed structure and formation energy", "method": {"name": "r²SCAN", "program": "dft", "known_error": "On oxides and halides in our tests, it missed measured formation enthalpies by 0.07 eV per atom and volumes by 1% on average."}, "notes": ["A learned potential took the relaxation's first steps, and DFT finished it. No distortion of lower symmetry was looked for, except any that an order of spins or orbitals brings, so the crystal may be unstable against one.", "The values with spin–orbit coupling rest on a further run, with no atom moved. All the others leave it out.", "The hull is built from a list of measured and predicted phases of these elements, in the same method. Most of those were relaxed by a learned potential and then loosely by DFT, which in a few left the potential's cell as it was.", "A label such as O1 counts that element's sites, in the structure's order.", "Our list of phases has no other structure of this formula, so none was compared.", "Nearly all the compounds of Fr from which the hull is built are copies of like elements' compounds, so a missing competing phase is likelier than usual.", "Francium has no stable isotope, so this crystal is radioactive.", "r²SCAN puts Cu's and Ag's filled d levels too high, so such a compound's gap is typically 0.8 to 1.5 eV too narrow, and can close."], "values": {"formation_energy_eV_per_atom": -1.38, "energy_above_hull_meV_per_atom": 29, "band_gap_eV": 2.18, "gap_is_direct": false, "least_direct_gap_eV": 2.25, "density_g_per_cm3": 5.46, "volume_Å3_per_atom": 22.87, "magnetic_order": "none", "formation_energy_with_spin_orbit_eV_per_atom": -1.381, "band_gap_with_spin_orbit_eV": 2.16, "least_direct_gap_with_spin_orbit_eV": 2.23, "dimensions_of_bonding": 3, "is_polar": false, "nearest_neighbours_Å": {"Ge–O": 1.73, "Ag–O": 2.06, "Fr–O": 3.08}, "neighbours": {"Fr": "8 O (6 at 3.08 to 3.44 and 2 at 3.91 Å), 3 Ge (2 at 3.85 and 1 at 3.89 Å) and 2 Ag at 3.88 Å [1 more O at 4.19 Å]", "Ag": "2 O at 2.06 Å (173° apart) and 1 Ag at 3.08 Å", "Ge": "4 O (2 at 1.73, 1 at 1.82 and 1 at 1.83 Å) [GeO₄, with angles of 89, 110, 113 and 119°]", "O1": "2 Ge at 1.82 and 1.83 Å (91° apart) and 2 Fr at 3.31 Å", "O2": "1 Ge at 1.73 Å, 1 Ag at 2.06 Å (Ge–O–Ag 110°) and 3 Fr (1 at 3.08, 1 at 3.44 and 1 at 3.91 Å)"}, "shortest_distances_of_other_pairs_Å": {"Ge–Ge": 2.61, "Ag–Ge": 3.12}, "lowest_mixture_of_other_formulas": [{"formula": "Fr2GeO3", "space_group": "P2_1/c", "share_of_atoms": 0.5, "formation_energy_eV_per_atom": -1.827, "structure_is_by_analogy": true}, {"formula": "Ag4GeO4", "space_group": "P4_2/n", "share_of_atoms": 0.375, "formation_energy_eV_per_atom": -0.717, "structure_is_by_analogy": true}, {"formula": "GeO2", "space_group": "P4_2/mnm", "share_of_atoms": 0.125, "formation_energy_eV_per_atom": -1.818, "structure_is_from": "the Materials Project"}], "energy_above_that_mixture_meV_per_atom": 29}, "structure": {"cell": {"a": 13.278, "b": 6.29, "c": 7.641, "beta": 120.66}, "sites": [["Fr", "4i", 0.1912, 0, 0.7064], ["Ag", "4g", 0, 0.2448, 0], ["Ge", "4i", 0.4545, 0, 0.6165], ["O", "4i", 0.3975, 0, 0.3429], ["O", "8j", 0.0808, 0.2636, 0.3121]], "relaxed_in": "r²SCAN", "before_relaxation": {"source": "a guess, made by putting other elements into another crystal's structure, with its cell estimated from like compounds, by learned potentials and a fit to DFT's volumes", "space_group": "C2/m", "cell": {"a": 13.247, "b": 6.199, "c": 7.708, "beta": 120.46}, "sites": [["Fr", "4i", 0.1899, 0, 0.7022], ["Ag", "4g", 0, 0.2431, 0], ["Ge", "4i", 0.4536, 0, 0.6164], ["O", "4i", 0.3968, 0, 0.3434], ["O", "8j", 0.0826, 0.2586, 0.3112]]}}, "notes_on_the_results": {"notes": ["Through its 4 O, Ge shares an edge with 1 Ge. That count leaves out Fr and Ag.", "The formation energy is relative to bcc Fr (a calculated form, as the solid has never been made), fcc Ag, diamond Ge and O₂ molecules.", "The Ag₄GeO₄ in the mixture lies 17 meV per atom below a measured form, which is in space group P-1 (COD 8103406).", "The relaxed crystal is itself among the listed phases, one built by analogy with a form of CsAgGeO₃.", "No moments survive from a start with parallel spins.", "The band gap is indirect, from the zone-boundary point k = (1, 0, −0.5) to Γ. The least direct gap lies at Γ. Here k is in the reciprocal axes of the conventional cell."]}, "run_times": {"relaxation_and_ground_state": ["The learned potential PET-MAD, first guess at the structure, which DFT may not use (12 atoms): 11 s on 4 vCPUs (AMD EPYC).", "r²SCAN single point, 3 runs (12 atoms): from 14 s (30 k-points) to 48 s (144 k-points) on 4 vCPUs (Intel Xeon), summing to 1.7 min.", "r²SCAN relaxation (12 atoms, 36 k-points, 11 steps): 2.7 min on 4 vCPUs (Intel Xeon).", "r²SCAN single point with band energies (12 atoms, 36 k-points, bands at 91 k-points): 19 s on 16 vCPUs (Intel Xeon).", "r²SCAN single point with band energies, 2 runs (12 atoms, 36 k-points): 18 s (bands at 10 k-points) and 25 s (bands at 40 k-points) on 4 vCPUs (Intel Xeon).", "r²SCAN+SOC single point with band energies (12 atoms, 30 k-points, bands at 12 k-points): 50 s on 16 vCPUs (Intel Xeon).", "Together these used 40 vCPU-minutes."]}}